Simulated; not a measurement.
{"formula": "BiTeI", "space_group": "P3m1", "property": "refractive index and optical absorption", "method": {"name": "r²SCAN with spin–orbit coupling, by independent particles, with the shift that would give HSE06's gap without the coupling, and without excitons, local fields or phonons", "program": "dft", "known_error": "In our tests it missed 15 measured gaps of compounds of Tl, Pb or Bi by 0.4 eV on average, mostly too low, and eight refractive indices were 4% too high."}, "notes": ["Each transition is smeared by 0.1 eV, which limits how well an onset is placed.", "Local fields would lower the index and the absorption most for light polarised perpendicular to its layers. In our tests on four layered semiconductors, that index less the one within the layers was 0.2 to 0.6 too high, so a large birefringence may be half the real one, and a small one many times too small or of the wrong sign.", "The remaining notes are on the crystal's structure and ground state.", "The ground state's two gaps alone don't show whether spin–orbit coupling has inverted the bands.", "Without spin–orbit coupling, the gap in r²SCAN+rVV10 of a compound of Pb, Bi or Po can be far wider than the real one, as it is in PbTe and Bi₂Te₃.", "With spin–orbit coupling a gap in r²SCAN+rVV10 is usually too narrow, unless the bands are inverted, so it needn't be nearer the real one than the gap without."], "values": {"refractive_index_at_long_wavelengths": 3.84, "electronic_permittivity": 14.8, "refractive_index_at_589_nm": 4.18, "refractive_index_at_589_nm_by_polarisation": {"across c": 4.18, "along c": 4.23}, "birefringence_at_long_wavelengths": 0.673, "birefringence_at_589_nm": 0.05, "abbe_number": null, "onset_of_direct_absorption_at_1_per_μm_eV": 0.58, "onset_above_band_gap_eV": 0.02, "onset_of_direct_absorption_at_10_per_μm_eV": 1.25, "direct_absorption_at_589_nm_per_μm": 29, "efficiency_of_an_ideal_solar_cell_0.5_μm_thick_by_direct_absorption_percent": 16.8}, "measured": ["Measured: electronic permittivity 19 (in the basal plane)."], "structure": {"cell": {"a": 4.357, "c": 7.012}, "sites": [["Bi", "1a", 0, 0, 0], ["Te", "1b", "1/3", "2/3", 0.2426], ["I", "1c", "2/3", "1/3", 0.7005]], "relaxed_in": "r²SCAN+rVV10", "starting_structure": "a calculated one from the Materials Project"}, "ground_state": {"method": "r²SCAN+rVV10", "program": "dft", "energy_above_hull_meV_per_atom": 0, "magnetic_order": "none"}, "notes_on_the_results": {"notes": ["Every transition is moved up by 0.20 eV, which without the coupling would make the least direct gap 1.73 eV, as in HSE06. The coupling narrows r²SCAN's least direct gap by 1.15 eV, to 0.37 eV, which the shift makes 0.58 eV. It narrows r²SCAN's band gap by 1.14 eV, and the same change turns the 1.70 eV in HSE06 into 0.56 eV.", "Some polarisation reaches 1 per μm at 0.58 eV, and at 1.12 eV all of them do, a spread of 0.54 eV. By axis, it is first reached at 0.58 eV across c and 1.12 eV along c.", "Up to 8 eV, the mean ε₂, smoothed, has peaks of 16 at 3.0 eV and 13 at 4.2 eV.", "Light of 589 nm lies above the direct gap, so the index there is the real part of a complex one, which we haven't tested and which can change fast with the wavelength. The mean index doesn't rise from 656 nm to 486, where it is 4.04 and 3.79, so it has no Abbe number.", "Sunlight (AM1.5G) offers 64.3 mA/cm² above the band gap of 0.56 eV, of which a film 500 nm thick on a mirror, with no reflection at its front, absorbs 61.9. With only the radiative loss of a perfect absorber with that gap, a film's efficiency would be 16.8%.", "Without the coupling, by the same functional and shift, absorption would reach 1 per μm at 1.78 eV, which is 0.08 eV above its band gap of 1.70 eV; at 589 nm the absorption would be 7.9 per μm and the index 4.38; a film's efficiency would be 26.2%.", "HSE06's own gap with the coupling is 0.44 eV, where this spectrum takes 0.56."]}, "run_times": {"this_property": ["r²SCAN single point, 2 runs (3 atoms): 4 s (108 k-points) and 10 s (450 k-points) on 4 vCPUs (Intel Xeon 6975P-C).", "r²SCAN single point with band energies, 6 runs (3 atoms, 108 k-points): from 4 s (bands at 3 k-points) to 10 s (bands at 19 k-points) on 4 vCPUs, summing to 40 s.", "HSE06 single point with band energies (3 atoms, 144 k-points, bands at 1 k-point): 19 s on 16 vCPUs (Intel Xeon).", "r²SCAN+SOC single point with band energies (3 atoms, 108 k-points, with a search for the band edges over many further k-points): 7 s on 16 vCPUs (AMD EPYC).", "r²SCAN+SOC single point with independent-particle optics (3 atoms, 375 k-points, 24,000-point k-mesh for the optics, 42 empty bands): 15 min on 16 vCPUs (AMD EPYC).", "r²SCAN single point with independent-particle optics (3 atoms, 375 k-points, 24,000-point k-mesh for the optics, 21 empty bands): 2.4 min on 16 vCPUs (AMD EPYC).", "r²SCAN single point with independent-particle optics (3 atoms, 196 k-points, 21 empty bands): 78 s on 4 vCPUs (AMD EPYC).", "Together these used 4.8 vCPU-hours."]}}